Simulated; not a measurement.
{"formula": "ThAs", "space_group": "Pm-3m", "property": "plasma frequency and Fermi velocity", "method": {"name": "r²SCAN", "program": "The DFT code and BoltzTraP2 26.3.1", "known_error": "In our tests on 28 metals, its plasma frequencies missed the measured ones by 13% in the median and were mostly too high, most of all in the magnets Fe and FeSn, at 1.7 and 2.6 times the measured."}, "notes": ["BoltzTraP2 interpolated the bands from 168 irreducible k-points. The sums over the Fermi surface are at 300 K, without spin–orbit coupling. The plasma frequency is Drude's, unscreened. All electrons are taken to have one mean free path λ, which isn't calculated. Correlations that make electrons heavier are left out.", "These are the figures of the magnetic order that is given, and can change much with that order.", "The remaining notes are on the crystal's structure and ground state.", "A real form can lie above another if it is made at high pressure or temperature. DFT can also misrank two forms, as r²SCAN puts rutile above anatase, and hcp Co above bcc."], "caution": "The crystal's structure or ground state is in some doubt; see the notes after the results.", "values": {"plasma_frequency_eV": 4.24, "rms_fermi_velocity_1e5_m_per_s": 5.74, "resistivity_times_mean_free_path_1e-16_ohm_m2": 16.2, "spin_polarisation_of_current_percent": 19}, "structure": {"cell": {"a": 3.658}, "sites": [["Th", "1a", 0, 0, 0], ["As", "1b", 0.5, 0.5, 0.5]], "relaxed_in": "r²SCAN", "starting_structure": "a calculated one from the Materials Project"}, "ground_state": {"method": "r²SCAN", "program": "dft", "energy_above_hull_meV_per_atom": 354, "magnetic_order": "ferromagnetic"}, "notes_on_the_results": {"notes": ["The mean plasma frequency is 3.27 eV for the majority spin and 2.69 eV for the minority spin, which add in squares. In these sums the two spins have 0.26 and 0.25 states per eV and atom, with root-mean-square velocities of 6.18 and 5.24 × 10⁵ m/s. With one relaxation time, the current's spin polarisation is 19%, in favour of the majority spin.", "The remaining notes are on the crystal's structure and ground state.", "The crystal lies 354 meV per atom above another structure of this formula, a measured one (COD 9008741) in space group Fm-3m.", "DFT often gives a metal weak moments that the real one lacks, so this one's may not be real."]}, "run_times": {"this_property": ["r²SCAN single point with band energies, 3 runs (2 atoms, 4,394 k-points, spin-polarised): from 16 s (bands at 70 k-points) to 20 s (bands at 320 k-points) on 4 vCPUs, summing to 53 s.", "BoltzTraP2, band interpolation and Boltzmann transport, 2 runs (2 atoms, 4 bands): 9 s (70 irreducible k-points) and 10 s (168 irreducible k-points) on 4 vCPUs (Intel Xeon).", "Together these used 4.8 vCPU-minutes."]}}